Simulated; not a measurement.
{"formula": "KAgBeF5", "space_group": "C2/c", "property": "refractive index and optical absorption", "method": {"name": "r²SCAN by independent particles, moved to HSE06's gap, without excitons, local fields, phonons or spin–orbit coupling", "program": "dft", "known_error": "We have no test on magnets, and in our tests on 54 other crystals with direct gaps over 1.2 eV, it missed the refractive index measured below the gap by 3% on average."}, "notes": ["The onsets share the error of HSE06's gap. We have no test on such magnets, and in our tests on 44 magnetic insulators of 3d metals HSE06 missed the measured gap by 0.7 eV on average.", "Coordinates of k are in the reciprocal axes of the conventional cell.", "The remaining notes are on the crystal's structure and ground state.", "r²SCAN can choose the wrong magnetic order, or give one to a crystal that really has none."], "caution": "Some of these results are doubtful; see the notes after them.", "structure": {"cell": {"a": 6.881, "b": 9.857, "c": 7.521, "beta": 115.95}, "sites": [["K", "4e", 0, 0.3363, 0.25], ["Ag", "4a", 0, 0, 0], ["Be", "4e", 0, 0.6771, 0.25], ["F", "4e", 0, 0.0766, 0.25], ["F", "8f", 0.0961, 0.2387, 0.6368], ["F", "8f", 0.1745, 0.424, 0.9049]], "relaxed_in": "r²SCAN", "starting_structure": "a calculated one from the Alexandria database"}, "values": {"refractive_index_at_long_wavelengths": 1.61, "electronic_permittivity": 2.61, "refractive_index_at_589_nm": 1.7, "refractive_index_at_589_nm_by_polarisation": {"along b": 1.48, "perpendicular to the bc plane": 1.56, "along c": 2.07}, "birefringence_at_long_wavelengths": 0.367, "birefringence_at_589_nm": 0.582, "abbe_number": 5.5, "onset_of_direct_absorption_at_1_per_μm_eV": 3.04, "onset_above_band_gap_eV": 0.09, "onset_of_direct_absorption_at_10_per_μm_eV": 3.06, "direct_absorption_at_589_nm_per_μm": 0, "efficiency_of_an_ideal_solar_cell_0.5_μm_thick_by_direct_absorption_percent": 3.8}, "ground_state": {"method": "r²SCAN", "program": "dft", "energy_above_hull_meV_per_atom": 27, "magnetic_order": "antiferromagnetic"}, "notes_on_the_results": {"notes": ["Every transition is moved up by 1.86 eV, which makes the least direct gap 3.04 eV, as in HSE06. The band gap in HSE06 is 2.95 eV, and without phonons nothing is absorbed between the two.", "The transition across r²SCAN's least direct gap, at a point near k = (0.38, 0.48, −0.61), is weak: its Kane energy 2|p|²/m is 0.13 eV, as a mean over polarisations. No transition at that point up to 3.0 eV higher has a mean Kane energy of 1 eV. But absorption is strong just above that gap, so the transition across the least direct gap doesn't describe the edge.", "The polarisations' onsets lie close together: their spread, from where one reaches 1 per μm to where all do, is 0.02 eV.", "Up to 10 eV, the mean ε₂, smoothed by 0.1 eV, has 5 peaks, of which the lowest in energy and the most prominent are 5.5 at 3.2 eV, 1.7 at 4.7 eV, 0.97 at 5.5 eV and 0.61 at 7.4 eV.", "The mean indices, the absorption, its onsets and the efficiency are from n and k averaged over the three principal polarisations, whose permittivities are the eigenvalues of the complex tensor. The electronic permittivity is the mean of those eigenvalues in the static limit, and so needn't be the mean index squared.", "Sunlight (AM1.5G) offers 2.2 mA/cm² above the band gap of 2.95 eV, of which a film 500 nm thick on a mirror, with no reflection at its front, absorbs 1.6 by direct transitions. With only the radiative loss of a perfect absorber with that gap, a film's efficiency would be 3.8%. That is as uncertain as the absorption near the edge.", "The shift exceeds the gap that it corrects, so the strength of the absorption near the edge is uncertain. Where that absorption is strong, the index is uncertain too, even at long wavelengths. In a magnet one shift for all transitions is crude, and those within an ion's own shell, which colour many such crystals, are missing.", "The remaining notes are on the crystal's structure and ground state.", "Without a U, the gap in r²SCAN of a compound with moments on an open d shell can be several times too narrow."]}, "run_times": {"this_property": ["HSE06 single point with band energies (16 atoms, 45 k-points, bands at 8 k-points, spin-polarised): 77 s on 16 vCPUs (Intel Xeon).", "r²SCAN single point with independent-particle optics (16 atoms, 180 k-points, 115 bands, k·p interpolation between the k-points, spin-polarised): 1.7 min on 16 vCPUs (Intel Xeon).", "r²SCAN single point with independent-particle optics (16 atoms, 180 k-points, 1 k-point for the optics, 22 empty bands, spin-polarised): 56 s on 16 vCPUs (Intel Xeon).", "Together these used 63 vCPU-minutes."]}}